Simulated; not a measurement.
{"molecule": "WF2Cl2", "what": "The cross section and rate for the ionisation of dichlorodifluorotungsten by electrons, with its polarisability, in the gas", "formula": "Cl2F2W", "about": "Each species is calculated as one molecule in vacuum, in its lowest form found. Molecules are chosen to fill series, and some have never been made.", "series": ["The ions of MF2Cl2, in the gas", "The ions of WCl2X2, in the gas", "The ions of WFₙCl2, in the gas", "The ions of WF₄₋ₙClₙ, in the gas", "The ions of WF2Clₙ, in the gas"], "method": {"structure": "The lowest form found of the neutral, a triplet, from starts that the learned potential OrbMol-v2 proposed. It was relaxed in ωB97X-D3(BJ), in PySCF.", "cross_section": "The binary-encounter-Bethe (BEB) model of Kim and Rudd (Phys. Rev. A 50, 3954), a formula with no fitted constant, on the binding and kinetic energies of Hartree–Fock orbitals from PySCF 2.15.1. Those are in def2-TZVP. The level with the largest share (90%) of the orbital that ωB97X-D3(BJ)'s ion lacks is moved to ωB97M-V's vertical ionisation energy, as is any that lies above that, and the others keep Hartree–Fock's energies, which are often too deep. The rates depend strongly on those levels, so they're rougher than the peak. It's the total over all the ions that a collision gives, but leaves out excitation followed by autoionisation. Orbitals of like energies are listed together. Atoms beyond Ne have that basis uncontracted, and SBKJC core potentials, after Huo and Kim (Chem. Phys. Lett. 319, 576). Ionisation from those cores is left out.", "on_G₀W₀'s_levels": "The same sum, on ωB97X-D3(BJ)'s orbitals in that basis, with their binding energies from PySCF's G₀W₀ (density-fitted, by analytic continuation), and with no level moved. Each estimates a band of the photoelectron spectrum, without spin–orbit coupling, though beyond about 20 eV a real band often breaks up into satellites. Levels that DFT puts deeper than 40 eV only keep DFT's energies, and are marked so. A level's make-up is Löwdin's, in the free atoms' orbitals. Each spin has levels of its own, which only roughly stand for the ion's multiplets.", "dipole_and_polarisability": "ωB97M-V without its VV10 term, in PySCF, with all electrons in x2c-TZVPPall and diffuse functions. The polarisability is the electronic part alone, from the dipole in small static fields."}, "checks_against_measurements": ["On 1 measured peak cross section of a transition metal's compound, BEB on Hartree–Fock's levels is off by 0.30 Å² (2.0%), but that is too few to judge. BEB on G₀W₀'s levels is off by 9.7%.", "The rates, and the cross sections away from the peak, aren't checked.", "On 23 measured first photoelectron bands of transition metals' compounds (mostly closed shells), G₀W₀ is off by a mean of 0.25 eV (2.6%) and at most 0.7 eV, which passes the limit of 5% that was set beforehand. Their deeper levels aren't checked.", "On 16 measured polarisabilities (of hydrides, halides, three metallocenes and OsO4), ωB97M-V is off by a mean of 0.31 Å³ (3.6%), which passes the limit of 6% that was set beforehand, as do its trends. It had no case like this one, so this counts as unchecked."], "vertical_ionisation_energy_eV": {"ωB97M-V": 8.76, "PBE0-D3(BJ)": 8.65, "r²SCAN-D4": 8.42, "B2GP-PLYP-D3(BJ)": 8.5, "CCSD(T)": 8.59}, "Hartree–Fock_orbitals_[binding_eV,kinetic_eV,electrons]": [[11.0, 50.0, 2, "moved to the ionisation energy"], [12.9, 24.1, 1], [13.5, 24.1, 3], [14.0, 22.9, 2], [14.6, 40.0, 1], [15.1, 27.9, 3], [15.3, 30.1, 1], [15.7, 31.0, 1], [18.1, 81.8, 3], [18.4, 77.7, 2], [19.0, 78.5, 2], [19.4, 78.8, 4], [19.6, 71.9, 1], [30.0, 15.8, 4], [42.9, 106.2, 4], [55.5, 50.5, 3], [59.0, 49.7, 3], [96.2, 37.0, 1], [98.6, 36.4, 1], [716.0, 1013.4, 4]], "BEB_cross_section_Å²": {"10 eV": 0.167, "12 eV": 0.442, "15 eV": 1.13, "20 eV": 3.41, "30 eV": 7.16, "50 eV": 10.5, "70 eV": 11.5, "100 eV": 11.6, "200 eV": 9.66, "500 eV": 5.93, "1000 eV": 3.66}, "its_peak": {"eV": 85, "Å²": 11.7}, "BEB_rate_coefficient_for_Maxwellian_electrons_m³_per_s": {"kT = 2 eV": {"value": 2.5e-16, "with_the_methods'_highest_and_lowest_ionisation_energies": [2.5e-16, 3e-16]}, "kT = 3 eV": {"value": 1.9e-15, "with_the_methods'_highest_and_lowest_ionisation_energies": [1.9e-15, 2.1e-15]}, "kT = 5 eV": {"value": 1.3e-14, "with_the_methods'_highest_and_lowest_ionisation_energies": [1.3e-14, 1.3e-14]}, "kT = 10 eV": {"value": 7.1e-14, "with_the_methods'_highest_and_lowest_ionisation_energies": [7.1e-14, 7.3e-14]}}, "on_G₀W₀'s_levels": {"G₀W₀_levels_[binding_eV,kinetic_eV,electrons,make-up]": [[8.7, 54.7, 2, "58% W 5d, 28% Cl 3p"], [12.1, 24.9, 1, "97% Cl 3p"], [12.4, 25.0, 1, "98% Cl 3p"], [12.6, 26.6, 2, "90% Cl 3p"], [13.0, 34.7, 1, "72% Cl 3p"], [13.1, 24.8, 2, "88% Cl 3p"], [13.8, 31.7, 2, "73% Cl 3p"], [14.1, 32.7, 1, "74% Cl 3p"], [14.3, 26.7, 2, "77% Cl 3p"], [15.6, 81.7, 3, "94% F 2p"], [16.1, 76.1, 3, "85% F 2p"], [16.5, 72.1, 2, "76% F 2p"], [17.0, 79.7, 4, "82% F 2p"], [25.2, 15.9, 4, "90% Cl 3s"], [36.7, 107.7, 4, "91% F 2s"], [50.7, 50.1, 3, "97% W 5p", "DFT's"], [52.1, 49.8, 3, "98% W 5p", "DFT's"], [87.1, 37.2, 2, "98% W 5s", "DFT's"], [674.5, 1012.9, 4, "100% F 1s", "DFT's"]], "BEB_cross_section_Å²": {"10 eV": 0.167, "12 eV": 0.429, "15 eV": 1.59, "20 eV": 4.56, "30 eV": 8.87, "50 eV": 12.5, "70 eV": 13.5, "100 eV": 13.5, "200 eV": 11.1, "500 eV": 6.73, "1000 eV": 4.14}, "its_peak": {"eV": 81, "Å²": 13.6}, "BEB_rate_coefficient_for_Maxwellian_electrons_m³_per_s": {"kT = 2 eV": 3e-16, "kT = 3 eV": 2.4e-15, "kT = 5 eV": 1.6e-14, "kT = 10 eV": 8.8e-14}, "agreement": "Its first level, at 8.68 eV, is 1% below ωB97M-V's vertical ionisation energy without its spin–orbit shift. Its peak is 17% above that on Hartree–Fock's levels, and its rate at kT = 3 eV is 26% above theirs."}, "in_ωB97M-V": {"dipole_moment_D": 0.43, "mean_polarisability_Å³": 10.3}, "atoms_in_ωB97X-D3(BJ)_Å": "W 0.000 0.000 0.000; F 0.628 -1.575 -0.775; F 1.109 1.471 -0.285; Cl -0.333 -0.305 2.209; Cl -2.088 0.452 -0.722", "run_times": ["ωB97X-D3(BJ) relaxations of a neutral species, with its vibrations, and its single points in four functionals and with spin–orbit coupling, and its ions at that structure, its Hartree–Fock orbitals and its dipole in small fields, in PySCF (5 atoms): 1,206 s on 8 vCPUs (AMD EPYC).", "ωB97X-D3(BJ) single points of a neutral and its cation, with the neutral's Hartree–Fock orbitals and G0W0 levels, in PySCF (5 atoms): 94 s on 4 vCPUs (AMD EPYC)."]}